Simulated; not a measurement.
{"formula": "Ce2GdPt3Pb3", "space_group": "Amm2", "property": "Bader charges", "method": {"name": "r²SCAN, with Bader's analysis of the density", "program": "our DFT code", "known_error": "In our tests on over 100 crystals, our DFT code's and VASP's mean charges of an element differed by 0.01 e in the median, and by about 0.3 e at most, in perchlorates, where our DFT code's match a calculation with all the electrons."}, "notes": ["Sites are numbered by element in the order of the structure's list, and are given only where an element's atoms differ by 0.05 e or more.", "A Bader charge is not an oxidation state: in a salt it's usually smaller, and in an alloy it also counts how the atoms share the space.", "Our own script averages the atoms' charges, and gives any maximum of the density on a bond between two like atoms of a non-metal or metalloid to those atoms.", "The values leave out spin–orbit coupling.", "The remaining notes are on the crystal's structure and ground state.", "r²SCAN leaves the 4f electron of trivalent Ce at the Fermi level, which can make an insulator a metal. A partly filled 4f shell has several states in r²SCAN, and a calculation can end in one that is up to 0.1 eV per atom above the lowest.", "r²SCAN can give a metal moments that are too large, or that the real one lacks, and can choose the wrong order."], "caution": "Some of these results are doubtful; see the notes after them.", "values": {"mean_charges_e": null}, "structure": {"cell": {"a": 4.141, "b": 13.409, "c": 7.753}, "sites": [["Ce", "4d", 0, 0.2048, 0], ["Gd", "2a", 0, 0, 0.3884], ["Pt", "2a", 0, 0, 0.7909], ["Pt", "4e", 0.5, 0.1647, 0.2951], ["Pb", "2b", 0.5, 0, 0.0529], ["Pb", "4e", 0.5, 0.128, 0.665]], "relaxed_in": "r²SCAN", "starting_structure": "a calculated one from the Open Quantum Materials Database"}, "ground_state": {"method": "r²SCAN", "program": "our DFT code", "energy_above_hull_meV_per_atom": 4, "magnetic_order": "ferromagnetic", "kind_of_order_is_decided_in_this_method": false}, "notes_on_the_results": {"notes": ["A run for this analysis departs from the ground state's: the energy differs by over 25 meV per atom. So one of the two isn't converged, or they are in different states. For that reason its figures, which follow, don't count as the crystal's values.", "Bader charges, in e, as each element's mean: Ce +1.52, Gd +1.61, Pt −1.45 and Pb −0.10.", "Where an element's atoms differ, their charges by site are: Pt1 −1.20 and Pt2 −1.57.", "The atoms' regions have mean volumes, in Å³, of: Ce 20.9, Gd 18.2, Pt 26.6 and Pb 25.1.", "The remaining notes are on the crystal's structure and ground state.", "The magnetic order is undecided, since the lowest states are too close to rank with confidence."]}, "run_times": {"this_property": ["Our DFT code, r²SCAN single point with Bader charges (9 atoms, 480 k-points, spin-polarised): 2.9 min on 16 vCPUs (AMD EPYC)."]}}